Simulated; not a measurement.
{"material": "MgLa on AlN(000-1)", "family": "contacts to nitride semiconductors", "design": {"semiconductor": "AlN", "face": "(000-1)", "contact": "MgLa"}, "name": "MgLa on AlN(000-1)", "semiconductor": "AlN", "semiconductor_face": "(000-1)", "contact": "MgLa", "contact_structure": "relaxed from COD 1523871", "contact_space_group": "Pm-3m", "spin": "none, so any magnetic order is left out", "terminating_element": null, "segregated_element": null, "method": "Periodic cells of alternating semiconductor and contact, each with two interfaces and its own orientation of the contact, which takes the strain. The learned potential PET-MAD chose each cell's endings and arrangement. Our DFT code then relaxed all but the semiconductor's middle in r²SCAN (PAW, 480 eV). A barrier joins r²SCAN's Fermi level to the bulk's HSE06 band edges through the electrostatic potential in that middle, with spin–orbit coupling in the valence edge. It is the named face's, and the interface energy is the mean of that face's and the opposite one's. The interface energy is against the bulk semiconductor and the strained contact, whose strain energy is the learned potential's, at the chemical potentials given, which are in the middle of any range that is left free, and against the pure element for any added atoms. That with no reservoir has each cell at the potentials that favour it least, of those that the two crystals allow. A relaxation has settled once its forces are under 0.12 eV/Å and the next step promises under 0.03 eV, or once they are under 0.35 eV/Å and two steps have gained under 0.03 eV.", "check_against_measurements": {"summary": "This method failed its comparison with measurements on such contacts. Against published electron barriers of 13 contacts on GaN and AlN, it was 1.16 eV off (root mean square), though studies of n-type and p-type layers differ by more than that among themselves. Within one study, the difference between two contacts was 1.00 eV off, which is worse than the 0.42 eV of predicting none. AlGaN₂, BN, most compounds and interface energies are unchecked. That comparison came before the search was made to favour stoichiometric faces, and a rerun of most of its cases was still worse than predicting none. The calculated gaps of GaN and AlN are 3.15 and 5.61 eV, against a measured 3.43 (Liu et al., MRS Proceedings) and 6.02 (Physical Review B 82, 075208, 2010). So these values are this method's, and aren't known to be a real contact's.", "properties": {}}, "notes": ["on this polar face the barrier is rough, as the potential's slope in the semiconductor's middle is followed in a straight line to the face", "every interface is clean and at 0 K; the search lets the outer 3 to 4 Å of each crystal mix, which for a reactive metal can take up most or all of the contact, as that may be only 11 Å thick", "the search is short and can miss the lowest arrangement, and the barriers have no image lowering or band bending", "the k-mesh is shifted to leave out the zone's centre, so states at a band's very edge aren't sampled; a negative barrier means that the Fermi level lies in the band, and its size is rough", "VASP supplied the band edges' small steps from the k-mesh to the true extrema, and the spin–orbit shift", "in choosing the cells, any more or less N than a stoichiometric face has was priced at whichever end of the semiconductor's range of chemical potentials favours it least", "the search could add or remove outer atoms, so the element that meets the contact needn't be the one that usually ends this face"], "electron_barrier_eV": 2.03, "hole_barrier_eV": 3.58, "hse06_band_gap_eV": 5.61, "interface_energy_J_per_m2": 1.29, "interface_energy_with_no_reservoir_J_per_m2": 1.35, "values_are": "means over the cells", "cells_without_a_result": 0, "barrier_standard_error_eV": 0.3, "barrier_standard_error_is": "from these cells' scatter", "chemical_potentials_against_the_elements_eV": {"Al": -1.63, "N": -1.63, "Mg": -0.13, "La": -0.13}, "cells": [{"contact_face": "(100)", "contact_strains_percent": [-0.7, -4.4], "area_angstrom2": 75.2, "formula": "Al81La20Mg19N81", "electron_barrier_eV": 2.39, "hole_barrier_eV": 3.22, "interface_energy_J_per_m2": 1.26, "rough_electron_barrier_at_the_opposite_face_eV": 2.52, "k_mesh": [6, 2, 1], "largest_force_eV_per_angstrom": 0.114, "relaxation_settled": true, "thickest_mixed_layer_angstrom": 0.0, "contact_atoms": 39, "contact_atoms_over_3.6_angstrom_from_the_semiconductors": 29, "structure_from_the_learned_potential": {"lattice_angstrom": [[4.659, 2.69, 0.0], [-9.318, 10.759, 0.0], [-1.463, 0.261, 38.409]], "species": ["La", "La", "La", "La", "La", "Mg", "Mg", "Mg", "Mg", "Al", "Al", "Al", "Al", "Al", "Al", "Al", "Al", "Al", "N", "N", "N", "N", "N", "N", "N", "N", "N", "Al", "Al", "Al", "Al", "Al", "Al", "Al", "Al", "Al", "N", "N", "N", "N", "N", "N", "N", "N", "N", "Al", "Al", "Al", "Al", "Al", "Al", "Al", "Al", "Al", "N", "N", "N", "N", "N", "N", "N", "N", "N", "Al", "Al", "Al", "Al", "Al", "Al", "Al", "Al", "Al", "N", "N", "N", "N", "N", "N", "N", "N", "N", "Al", "Al", "Al", "Al", "Al", "Al", "Al", "Al", "Al", "N", "N", "N", "N", "N", "N", "N", "N", "N", "Al", "Al", "Al", "Al", "Al", "Al", "Al", "Al", "Al", "N", "N", "N", "N", "N", "N", "N", "N", "N", "Al", "Al", "Al", "Al", "Al", "Al", "Al", "Al", "Al", "N", "N", "N", "N", "N", "N", "N", "N", "N", "Al", "Al", "Al", "Al", "Al", "Al", "Al", "Al", "Al", "N", "N", "N", "N", "N", "N", "N", "N", "N", "Al", "Al", "Al", "Al", "Al", "Al", "Al", "Al", "Al", "N", "N", "N", "N", "N", "N", "N", "N", "N", "La", "La", "La", "La", "La", "Mg", "Mg", "Mg", "Mg", "Mg", "La", "La", "La", "La", "La", "Mg", "Mg", "Mg", "Mg", "Mg", "La", "La", "La", "La", "La", "Mg", "Mg", "Mg", "Mg", "Mg"], "cartesian_positions_angstrom": [[1.555, 6.232, -13.318], [-1.585, 6.287, -13.319], [-4.576, 11.7, -13.364], [1.396, 1.065, -13.307], [-6.13, 8.726, -13.304], [-4.651, 6.22, -12.356], [-3.094, 8.871, -12.389], [3.035, 3.634, -12.39], [-0.037, 3.609, -12.358], [-6.215, 10.757, -10.413], [-3.063, 5.354, -10.285], [-3.111, 10.781, -10.302], [-0.001, 5.429, -10.284], [-9.301, 10.744, -10.306], [-1.548, 8.046, -10.17], [-4.668, 8.068, -10.191], [1.549, 2.68, -10.191], [-1.57, 2.703, -10.168], [-6.221, 8.984, -9.699], [-4.675, 11.647, -9.713], [-7.754, 11.638, -9.697], [-3.104, 8.978, -9.654], [3.118, 3.581, -9.652], [-4.635, 6.259, -9.647], [-0.002, 3.614, -9.649], [-1.551, 6.266, -9.629], [-3.113, 3.592, -9.631], [-6.221, 8.98, -7.763], [-4.667, 11.652, -7.778], [-7.758, 11.64, -7.762], [-3.107, 8.978, -7.729], [-4.65, 6.272, -7.722], [3.116, 3.579, -7.728], [-1.553, 6.268, -7.712], [0.002, 3.597, -7.723], [1.546, 6.28, -7.713], [-4.666, 8.075, -7.193], [-3.109, 10.771, -7.192], [1.554, 2.679, -7.192], [-6.208, 10.761, -7.188], [-4.651, 13.439, -7.19], [-1.551, 2.687, -7.178], [-1.554, 8.071, -7.177], [0.001, 5.38, -7.156], [-3.105, 5.379, -7.155], [-6.209, 10.76, -5.27], [-4.664, 8.074, -5.266], [-3.108, 10.766, -5.269], [-3.105, 5.38, -5.246], [-1.554, 8.073, -5.257], [-1.55, 2.687, -5.257], [0.002, 5.379, -5.246], [0.005, -0.006, -5.269], [1.555, 2.683, -5.266], [1.554, 0.893, -4.693], [-6.214, 8.967, -4.693], [-4.66, 11.655, -4.69], [-4.66, 6.28, -4.691], [-3.109, 8.969, -4.697], [-3.103, 3.585, -4.685], [-1.552, 6.279, -4.685], [3.108, 3.581, -4.697], [0.003, 3.582, -4.691], [1.553, 0.897, -2.781], [-6.212, 8.966, -2.781], [-4.659, 11.656, -2.781], [-4.659, 6.276, -2.781], [-3.106, 8.966, -2.781], [-3.106, 3.586, -2.781], [-1.553, 6.276, -2.781], [3.106, 3.586, -2.781], [0.0, 3.586, -2.781], [-6.212, 10.759, -2.193], [-4.659, 8.069, -2.193], [-3.106, 10.759, -2.193], [-3.106, 5.38, -2.193], [-1.553, 8.069, -2.193], [-1.553, 2.69, -2.193], [0.0, 5.38, -2.193], [0.0, 0.0, -2.193], [1.553, 2.69, -2.193], [-6.212, 10.759, -0.294], [-4.659, 8.069, -0.294], [-3.106, 10.759, -0.294], [-3.106, 5.38, -0.294], [-1.553, 8.069, -0.294], [-1.553, 2.69, -0.294], [0.0, 5.38, -0.294], [0.0, 0.0, -0.294], [1.553, 2.69, -0.294], [1.553, 0.897, 0.294], [-6.212, 8.966, 0.294], [-4.659, 11.656, 0.294], [-4.659, 6.276, 0.294], [-3.106, 8.966, 0.294], [-3.106, 3.586, 0.294], [-1.553, 6.276, 0.294], [3.106, 3.586, 0.294], [0.0, 3.586, 0.294], [1.553, 0.897, 2.193], [-6.212, 8.966, 2.193], [-4.659, 11.656, 2.193], [-4.659, 6.276, 2.193], [-3.106, 8.966, 2.193], [-3.106, 3.586, 2.193], [-1.553, 6.276, 2.193], [3.106, 3.586, 2.193], [0.0, 3.586, 2.193], [-6.212, 10.759, 2.781], [-4.659, 8.069, 2.781], [-3.106, 10.759, 2.781], [-3.106, 5.38, 2.781], [-1.553, 8.069, 2.781], [-1.553, 2.69, 2.781], [0.0, 5.38, 2.781], [0.0, 0.0, 2.781], [1.553, 2.69, 2.781], [-6.214, 10.761, 4.674], [-4.657, 8.066, 4.673], [-3.106, 10.758, 4.676], [-3.107, 5.382, 4.673], [-1.549, 8.071, 4.67], [-1.552, 2.686, 4.674], [-0.001, 5.379, 4.675], [0.002, 0.003, 4.672], [1.557, 2.689, 4.672], [1.55, 0.9, 5.291], [-6.21, 8.966, 5.276], [-4.662, 11.661, 5.274], [-4.659, 6.275, 5.294], [-3.103, 8.959, 5.277], [-3.105, 3.588, 5.276], [-1.557, 6.282, 5.278], [3.108, 3.582, 5.291], [0.003, 3.581, 5.275], [0.006, 3.573, 7.154], [-4.668, 11.668, 7.154], [-6.21, 8.964, 7.157], [-3.108, 3.59, 7.156], [-3.098, 8.949, 7.158], [-1.563, 6.292, 7.16], [3.114, 3.574, 7.18], [1.548, 0.909, 7.181], [-4.656, 6.277, 7.187], [-3.12, 10.748, 7.728], [-0.016, 5.374, 7.731], [-1.555, 2.684, 7.762], [-6.216, 10.761, 7.766], [-4.655, 8.076, 7.79], [-3.096, 5.379, 7.792], [1.558, 2.702, 7.817], [-9.304, 10.757, 7.818], [-1.545, 8.074, 7.822], [-3.168, 10.727, 9.571], [-0.056, 5.341, 9.576], [-1.598, 2.693, 9.622], [-6.229, 10.72, 9.628], [-4.671, 8.106, 9.67], [-3.077, 5.352, 9.673], [1.579, 2.741, 9.715], [-9.259, 10.757, 9.717], [-1.496, 8.103, 9.727], [-6.279, 8.938, 10.244], [1.498, 6.233, 10.252], [-0.037, 3.592, 10.329], [-4.669, 11.622, 10.336], [-4.59, 6.314, 10.354], [1.592, 0.947, 10.383], [3.167, 3.594, 10.38], [-3.089, 8.971, 10.384], [-1.538, 6.291, 10.388], [-3.246, 7.103, 12.249], [-6.133, 12.02, 12.315], [-0.442, 2.144, 12.307], [0.342, 6.0, 12.37], [-2.428, 10.783, 12.365], [-1.933, 4.562, 14.558], [-4.78, 9.475, 14.555], [1.775, 3.648, 14.567], [-8.378, 10.534, 14.544], [-0.947, 8.463, 14.561], [-0.497, 2.179, 16.588], [-6.097, 11.952, 16.627], [-3.276, 7.051, 16.611], [0.351, 6.027, 16.639], [-7.086, 8.143, 16.595], [1.744, 3.661, 18.612], [-8.383, 10.571, 18.654], [-0.994, 8.469, 18.624], [-1.916, 4.578, 18.629], [-4.714, 9.408, 18.612], [-0.536, 2.22, 20.609], [-6.07, 11.956, 20.626], [-3.242, 6.932, 20.775], [0.3, 6.128, 20.791], [-7.063, 8.118, 20.616], [1.722, 3.649, 22.898], [-8.365, 10.601, 22.441], [-1.219, 8.794, 22.996], [-1.712, 4.252, 22.994], [-4.692, 9.378, 22.897]]}, "structure_relaxed_in_r2scan": {"lattice_angstrom": [[4.659, 2.69, 0.0], [-9.318, 10.759, 0.0], [-1.462, 0.243, 38.662]], "species": ["La", "La", "La", "La", "La", "Mg", "Mg", "Mg", "Mg", "Al", "Al", "Al", "Al", "Al", "Al", "Al", "Al", "Al", "N", "N", "N", "N", "N", "N", "N", "N", "N", "Al", "Al", "Al", "Al", "Al", "Al", "Al", "Al", "Al", "N", "N", "N", "N", "N", "N", "N", "N", "N", "Al", "Al", "Al", "Al", "Al", "Al", "Al", "Al", "Al", "N", "N", "N", "N", "N", "N", "N", "N", "N", "Al", "Al", "Al", "Al", "Al", "Al", "Al", "Al", "Al", "N", "N", "N", "N", "N", "N", "N", "N", "N", "Al", "Al", "Al", "Al", "Al", "Al", "Al", "Al", "Al", "N", "N", "N", "N", "N", "N", "N", "N", "N", "Al", "Al", "Al", "Al", "Al", "Al", "Al", "Al", "Al", "N", "N", "N", "N", "N", "N", "N", "N", "N", "Al", "Al", "Al", "Al", "Al", "Al", "Al", "Al", "Al", "N", "N", "N", "N", "N", "N", "N", "N", "N", "Al", "Al", "Al", "Al", "Al", "Al", "Al", "Al", "Al", "N", "N", "N", "N", "N", "N", "N", "N", "N", "Al", "Al", "Al", "Al", "Al", "Al", "Al", "Al", "Al", "N", "N", "N", "N", "N", "N", "N", "N", "N", "La", "La", "La", "La", "La", "Mg", "Mg", "Mg", "Mg", "Mg", "La", "La", "La", "La", "La", "Mg", "Mg", "Mg", "Mg", "Mg", "La", "La", "La", "La", "La", "Mg", "Mg", "Mg", "Mg", "Mg"], "cartesian_positions_angstrom": [[1.571, 6.156, -13.627], [-1.634, 6.359, -13.634], [-4.469, 11.772, -13.474], [1.298, 1.196, -13.582], [-6.08, 8.594, -13.583], [-4.624, 6.146, -12.388], [-3.116, 8.879, -12.425], [3.026, 3.623, -12.422], [-0.103, 3.677, -12.384], [-6.221, 10.754, -10.399], [-3.043, 5.349, -10.284], [-3.094, 10.786, -10.34], [0.005, 5.45, -10.285], [-9.289, 10.755, -10.34], [-1.562, 8.038, -10.211], [-4.697, 8.068, -10.25], [1.533, 2.658, -10.247], [-1.586, 2.697, -10.208], [-6.223, 8.986, -9.671], [-4.667, 11.65, -9.724], [-7.754, 11.636, -9.672], [-3.116, 8.974, -9.679], [3.108, 3.573, -9.678], [-4.64, 6.254, -9.674], [-0.01, 3.614, -9.674], [-1.548, 6.271, -9.613], [-3.109, 3.594, -9.613], [-6.219, 8.978, -7.773], [-4.667, 11.652, -7.805], [-7.757, 11.644, -7.773], [-3.112, 8.976, -7.768], [-4.649, 6.27, -7.758], [3.112, 3.576, -7.767], [-1.552, 6.272, -7.725], [-0.001, 3.598, -7.758], [1.549, 6.279, -7.725], [-4.663, 8.069, -7.183], [-3.113, 10.766, -7.183], [1.55, 2.687, -7.182], [-6.206, 10.762, -7.17], [-4.655, 13.441, -7.183], [-1.548, 2.684, -7.171], [-1.555, 8.078, -7.171], [0.001, 5.378, -7.142], [-3.106, 5.381, -7.142], [-6.209, 10.761, -5.273], [-4.662, 8.073, -5.276], [-3.11, 10.764, -5.279], [-3.108, 5.382, -5.252], [-1.555, 8.076, -5.268], [-1.548, 2.685, -5.268], [0.001, 5.377, -5.252], [0.002, -0.006, -5.279], [1.554, 2.685, -5.276], [1.551, 0.895, -4.685], [-6.214, 8.965, -4.685], [-4.659, 11.656, -4.679], [-4.662, 6.281, -4.679], [-3.109, 8.969, -4.685], [-3.101, 3.585, -4.678], [-1.552, 6.281, -4.678], [3.107, 3.582, -4.685], [0.002, 3.583, -4.679], [1.553, 0.897, -2.781], [-6.212, 8.966, -2.781], [-4.659, 11.656, -2.781], [-4.659, 6.276, -2.781], [-3.106, 8.966, -2.781], [-3.106, 3.586, -2.781], [-1.553, 6.276, -2.781], [3.106, 3.586, -2.781], [0.0, 3.586, -2.781], [-6.212, 10.759, -2.193], [-4.659, 8.069, -2.193], [-3.106, 10.759, -2.193], [-3.106, 5.38, -2.193], [-1.553, 8.069, -2.193], [-1.553, 2.69, -2.193], [0.0, 5.38, -2.193], [0.0, 0.0, -2.193], [1.553, 2.69, -2.193], [-6.212, 10.759, -0.294], [-4.659, 8.069, -0.294], [-3.106, 10.759, -0.294], [-3.106, 5.38, -0.294], [-1.553, 8.069, -0.294], [-1.553, 2.69, -0.294], [0.0, 5.38, -0.294], [0.0, 0.0, -0.294], [1.553, 2.69, -0.294], [1.553, 0.897, 0.294], [-6.212, 8.966, 0.294], [-4.659, 11.656, 0.294], [-4.659, 6.276, 0.294], [-3.106, 8.966, 0.294], [-3.106, 3.586, 0.294], [-1.553, 6.276, 0.294], [3.106, 3.586, 0.294], [0.0, 3.586, 0.294], [1.553, 0.897, 2.193], [-6.212, 8.966, 2.193], [-4.659, 11.656, 2.193], [-4.659, 6.276, 2.193], [-3.106, 8.966, 2.193], [-3.106, 3.586, 2.193], [-1.553, 6.276, 2.193], [3.106, 3.586, 2.193], [0.0, 3.586, 2.193], [-6.212, 10.759, 2.781], [-4.659, 8.069, 2.781], [-3.106, 10.759, 2.781], [-3.106, 5.38, 2.781], [-1.553, 8.069, 2.781], [-1.553, 2.69, 2.781], [0.0, 5.38, 2.781], [0.0, 0.0, 2.781], [1.553, 2.69, 2.781], [-6.214, 10.761, 4.681], [-4.658, 8.067, 4.681], [-3.107, 10.757, 4.682], [-3.108, 5.382, 4.68], [-1.549, 8.071, 4.677], [-1.553, 2.687, 4.681], [-0.003, 5.38, 4.682], [0.0, 0.004, 4.678], [1.556, 2.688, 4.678], [1.551, 0.899, 5.279], [-6.211, 8.965, 5.268], [-4.661, 11.661, 5.266], [-4.659, 6.276, 5.286], [-3.102, 8.959, 5.27], [-3.106, 3.588, 5.268], [-1.557, 6.282, 5.27], [3.107, 3.583, 5.278], [0.003, 3.583, 5.266], [0.006, 3.574, 7.16], [-4.667, 11.667, 7.16], [-6.211, 8.964, 7.164], [-3.109, 3.589, 7.163], [-3.097, 8.949, 7.166], [-1.564, 6.292, 7.167], [3.115, 3.576, 7.182], [1.549, 0.909, 7.183], [-4.656, 6.277, 7.195], [-3.12, 10.748, 7.712], [-0.017, 5.374, 7.714], [-1.556, 2.685, 7.739], [-6.217, 10.761, 7.743], [-4.656, 8.078, 7.765], [-3.096, 5.376, 7.769], [1.559, 2.702, 7.789], [-9.304, 10.759, 7.79], [-1.545, 8.074, 7.801], [-3.169, 10.73, 9.575], [-0.057, 5.34, 9.578], [-1.602, 2.694, 9.618], [-6.231, 10.717, 9.626], [-4.672, 8.107, 9.668], [-3.079, 5.35, 9.674], [1.582, 2.739, 9.712], [-9.259, 10.76, 9.714], [-1.501, 8.1, 9.736], [-6.28, 8.934, 10.222], [1.491, 6.231, 10.228], [-0.039, 3.582, 10.284], [-4.679, 11.625, 10.292], [-4.59, 6.317, 10.303], [1.6, 0.947, 10.331], [3.171, 3.602, 10.329], [-3.093, 8.975, 10.344], [-1.538, 6.286, 10.348], [-3.289, 7.084, 12.28], [-6.129, 12.008, 12.327], [-0.458, 2.158, 12.316], [0.334, 5.988, 12.389], [-2.421, 10.768, 12.382], [-1.953, 4.591, 14.599], [-4.768, 9.48, 14.59], [1.782, 3.623, 14.59], [-8.387, 10.542, 14.588], [-0.985, 8.413, 14.598], [-0.512, 2.193, 16.619], [-6.076, 11.952, 16.692], [-3.318, 7.055, 16.663], [0.355, 5.981, 16.708], [-7.086, 8.126, 16.653], [1.743, 3.63, 18.684], [-8.363, 10.601, 18.702], [-1.002, 8.418, 18.7], [-1.955, 4.598, 18.702], [-4.733, 9.404, 18.679], [-0.56, 2.221, 20.601], [-6.022, 11.961, 20.702], [-3.265, 6.922, 20.866], [0.286, 6.105, 20.896], [-7.079, 8.098, 20.603], [1.702, 3.617, 22.98], [-8.309, 10.632, 22.537], [-1.289, 8.881, 23.09], [-1.665, 4.123, 23.103], [-4.728, 9.366, 22.977]]}}, {"contact_face": "(110)", "contact_strains_percent": [4.1, -4.4], "area_angstrom2": 66.8, "formula": "Al72La16Mg14N72", "electron_barrier_eV": 2.25, "hole_barrier_eV": 3.35, "interface_energy_J_per_m2": 1.33, "rough_electron_barrier_at_the_opposite_face_eV": 2.42, "k_mesh": [6, 2, 1], "largest_force_eV_per_angstrom": 0.102, "relaxation_settled": true, "thickest_mixed_layer_angstrom": 0.0, "contact_atoms": 30, "contact_atoms_over_3.6_angstrom_from_the_semiconductors": 18, "structure_from_the_learned_potential": {"lattice_angstrom": [[4.659, 2.69, 0.0], [-6.212, 10.759, 0.0], [0.349, 3.15, 36.474]], "species": ["La", "La", "La", "Mg", "Mg", "Mg", "La", "La", "La", "Mg", "Mg", "La", "Al", "Al", "Al", "Al", "Al", "Al", "Al", "Al", "N", "N", "N", "N", "N", "N", "N", "N", "Al", "Al", "Al", "Al", "Al", "Al", "Al", "Al", "N", "N", "N", "N", "N", "N", "N", "N", "Al", "Al", "Al", "Al", "Al", "Al", "Al", "Al", "N", "N", "N", "N", "N", "N", "N", "N", "Al", "Al", "Al", "Al", "Al", "Al", "Al", "Al", "N", "N", "N", "N", "N", "N", "N", "N", "Al", "Al", "Al", "Al", "Al", "Al", "Al", "Al", "N", "N", "N", "N", "N", "N", "N", "N", "Al", "Al", "Al", "Al", "Al", "Al", "Al", "Al", "N", "N", "N", "N", "N", "N", "N", "N", "Al", "Al", "Al", "Al", "Al", "Al", "Al", "Al", "N", "N", "N", "N", "N", "N", "N", "N", "Al", "Al", "Al", "Al", "Al", "Al", "Al", "Al", "N", "N", "N", "N", "N", "N", "N", "N", "Al", "Al", "Al", "Al", "Al", "Al", "Al", "Al", "N", "N", "N", "N", "N", "N", "N", "N", "Mg", "Mg", "La", "Mg", "La", "La", "Mg", "La", "La", "La", "Mg", "Mg", "Mg", "Mg", "Mg", "La", "La", "La"], "cartesian_positions_angstrom": [[-4.393, 10.627, -15.924], [-2.286, 7.004, -15.955], [-0.238, 3.448, -15.832], [3.098, 3.024, -15.702], [1.066, 6.552, -15.716], [-0.971, 10.157, -15.736], [2.023, 4.757, -12.887], [-2.049, 11.909, -12.978], [-0.015, 8.405, -12.974], [-1.355, 5.328, -12.942], [0.823, 1.529, -12.932], [-2.978, 9.021, -12.934], [-0.07, 10.718, -10.386], [0.002, 5.404, -10.288], [1.576, 2.68, -10.283], [-3.028, 5.334, -10.285], [-0.0, 0.089, -10.285], [-3.177, 10.764, -10.228], [-1.582, 8.005, -10.225], [-1.476, 2.732, -9.977], [0.013, 8.917, -9.752], [-1.588, 11.689, -9.752], [-3.158, 8.935, -9.728], [1.571, 6.256, -9.642], [3.099, 3.61, -9.636], [0.073, 3.628, -9.602], [1.535, 0.916, -9.597], [-1.544, 6.25, -9.598], [0.003, 8.959, -7.787], [-1.558, 11.662, -7.787], [-3.124, 8.956, -7.778], [0.042, 3.61, -7.691], [1.541, 6.283, -7.708], [3.107, 3.572, -7.705], [1.546, 0.902, -7.709], [-1.552, 6.267, -7.71], [-0.013, 10.751, -7.223], [-1.558, 8.079, -7.21], [-3.099, 10.749, -7.209], [-1.539, 2.698, -7.193], [-1.554, 13.436, -7.172], [1.542, 8.073, -7.173], [0.005, 5.39, -7.138], [1.565, 2.688, -7.137], [-4.662, 8.067, -5.283], [-3.1, 10.752, -5.276], [1.547, 8.076, -5.256], [-1.555, 8.077, -5.276], [3.111, 5.382, -5.256], [0.001, 5.385, -5.236], [0.003, -0.01, -5.255], [1.559, 2.686, -5.236], [-1.553, 11.648, -4.695], [1.558, 0.888, -4.693], [-0.006, 8.969, -4.696], [-3.111, 8.962, -4.704], [1.559, 6.28, -4.689], [-1.557, 6.283, -4.694], [3.113, 3.589, -4.689], [0.001, 3.586, -4.685], [-1.553, 11.656, -2.781], [1.553, 0.897, -2.781], [0.0, 8.966, -2.781], [-3.106, 8.966, -2.781], [1.553, 6.276, -2.781], [-1.553, 6.276, -2.781], [3.106, 3.586, -2.781], [0.0, 3.586, -2.781], [-4.659, 8.069, -2.193], [-3.106, 10.759, -2.193], [1.553, 8.069, -2.193], [-1.553, 8.069, -2.193], [3.106, 5.38, -2.193], [0.0, 5.38, -2.193], [0.0, 0.0, -2.193], [1.553, 2.69, -2.193], [-4.659, 8.069, -0.294], [-3.106, 10.759, -0.294], [1.553, 8.069, -0.294], [-1.553, 8.069, -0.294], [3.106, 5.38, -0.294], [0.0, 5.38, -0.294], [0.0, 0.0, -0.294], [1.553, 2.69, -0.294], [-1.553, 11.656, 0.294], [1.553, 0.897, 0.294], [0.0, 8.966, 0.294], [-3.106, 8.966, 0.294], [1.553, 6.276, 0.294], [-1.553, 6.276, 0.294], [3.106, 3.586, 0.294], [0.0, 3.586, 0.294], [-1.553, 11.656, 2.193], [1.553, 0.897, 2.193], [0.0, 8.966, 2.193], [-3.106, 8.966, 2.193], [1.553, 6.276, 2.193], [-1.553, 6.276, 2.193], [3.106, 3.586, 2.193], [0.0, 3.586, 2.193], [-4.659, 8.069, 2.781], [-3.106, 10.759, 2.781], [1.553, 8.069, 2.781], [-1.553, 8.069, 2.781], [3.106, 5.38, 2.781], [0.0, 5.38, 2.781], [0.0, 0.0, 2.781], [1.553, 2.69, 2.781], [-4.662, 8.07, 4.669], [-3.107, 10.76, 4.672], [1.553, 8.065, 4.669], [-1.56, 8.065, 4.668], [3.112, 5.379, 4.674], [0.002, 5.378, 4.673], [0.002, 0.005, 4.673], [1.56, 2.693, 4.674], [-1.558, 11.664, 5.278], [1.553, 0.904, 5.29], [-0.006, 8.961, 5.261], [-3.112, 8.968, 5.279], [1.559, 6.268, 5.28], [-1.553, 6.269, 5.28], [3.11, 3.588, 5.302], [0.008, 3.583, 5.29], [-0.028, 8.948, 7.133], [-1.56, 11.666, 7.157], [1.56, 6.267, 7.16], [-3.119, 8.96, 7.163], [-1.563, 6.268, 7.165], [0.02, 3.59, 7.174], [1.564, 0.912, 7.174], [3.126, 3.598, 7.193], [-0.026, 10.739, 7.742], [1.525, 8.058, 7.749], [-1.571, 8.059, 7.766], [-3.106, 10.765, 7.778], [0.007, 5.377, 7.782], [-1.528, 2.706, 7.809], [-6.188, 10.77, 7.811], [1.574, 2.701, 7.835], [-0.062, 10.69, 9.597], [1.468, 8.057, 9.607], [-3.084, 10.726, 9.648], [-0.009, 5.42, 9.652], [-1.625, 8.029, 9.654], [-1.504, 2.746, 9.684], [-6.146, 10.766, 9.687], [1.624, 2.726, 9.712], [-3.182, 8.937, 10.228], [-1.608, 6.229, 10.238], [-0.068, 8.928, 10.314], [-1.553, 11.669, 10.332], [1.576, 6.272, 10.335], [3.182, 3.636, 10.379], [-4.592, 11.677, 10.434], [0.058, 3.635, 10.436], [1.38, 4.719, 11.937], [-2.963, 12.205, 11.968], [-2.019, 5.131, 12.355], [-0.686, 8.503, 12.341], [-4.306, 9.032, 12.361], [0.004, 1.752, 12.412], [-3.147, 7.077, 15.056], [2.277, 3.064, 15.107], [-1.87, 10.266, 15.1], [0.247, 6.596, 15.096], [-5.243, 10.73, 15.262], [-1.053, 3.466, 15.275], [-0.792, 8.423, 17.802], [-2.873, 12.039, 17.798], [1.254, 4.878, 17.833], [-4.152, 8.869, 17.914], [-0.029, 1.734, 18.002], [-2.12, 5.318, 17.938]]}, "structure_relaxed_in_r2scan": {"lattice_angstrom": [[4.659, 2.69, 0.0], [-6.212, 10.759, 0.0], [0.534, 3.256, 36.538]], "species": ["La", "La", "La", "Mg", "Mg", "Mg", "La", "La", "La", "Mg", "Mg", "La", "Al", "Al", "Al", "Al", "Al", "Al", "Al", "Al", "N", "N", "N", "N", "N", "N", "N", "N", "Al", "Al", "Al", "Al", "Al", "Al", "Al", "Al", "N", "N", "N", "N", "N", "N", "N", "N", "Al", "Al", "Al", "Al", "Al", "Al", "Al", "Al", "N", "N", "N", "N", "N", "N", "N", "N", "Al", "Al", "Al", "Al", "Al", "Al", "Al", "Al", "N", "N", "N", "N", "N", "N", "N", "N", "Al", "Al", "Al", "Al", "Al", "Al", "Al", "Al", "N", "N", "N", "N", "N", "N", "N", "N", "Al", "Al", "Al", "Al", "Al", "Al", "Al", "Al", "N", "N", "N", "N", "N", "N", "N", "N", "Al", "Al", "Al", "Al", "Al", "Al", "Al", "Al", "N", "N", "N", "N", "N", "N", "N", "N", "Al", "Al", "Al", "Al", "Al", "Al", "Al", "Al", "N", "N", "N", "N", "N", "N", "N", "N", "Al", "Al", "Al", "Al", "Al", "Al", "Al", "Al", "N", "N", "N", "N", "N", "N", "N", "N", "Mg", "Mg", "La", "Mg", "La", "La", "Mg", "La", "La", "La", "Mg", "Mg", "Mg", "Mg", "Mg", "La", "La", "La"], "cartesian_positions_angstrom": [[-4.586, 10.626, -15.933], [-2.398, 6.844, -15.983], [-0.367, 3.38, -15.871], [2.959, 2.975, -15.784], [0.943, 6.466, -15.794], [-1.103, 10.094, -15.892], [1.978, 4.732, -13.008], [-2.035, 11.917, -13.077], [-0.013, 8.416, -13.075], [-1.375, 5.324, -12.89], [0.812, 1.531, -12.881], [-2.994, 9.025, -12.989], [-0.076, 10.715, -10.418], [0.026, 5.409, -10.282], [1.592, 2.699, -10.281], [-3.034, 5.33, -10.294], [-0.008, 0.087, -10.294], [-3.177, 10.768, -10.294], [-1.58, 8.003, -10.293], [-1.452, 2.747, -10.137], [0.011, 8.914, -9.746], [-1.592, 11.691, -9.746], [-3.148, 8.942, -9.743], [1.595, 6.258, -9.624], [3.111, 3.631, -9.622], [0.074, 3.63, -9.597], [1.538, 0.922, -9.613], [-1.539, 6.251, -9.613], [0.002, 8.954, -7.814], [-1.563, 11.663, -7.814], [-3.119, 8.959, -7.817], [0.031, 3.604, -7.712], [1.562, 6.275, -7.727], [3.109, 3.595, -7.726], [1.549, 0.905, -7.736], [-1.548, 6.269, -7.735], [-0.011, 10.753, -7.225], [-1.559, 8.078, -7.201], [-3.101, 10.749, -7.201], [-1.535, 2.7, -7.146], [-1.554, 13.44, -7.169], [1.545, 8.073, -7.169], [0.01, 5.391, -7.136], [1.568, 2.693, -7.136], [-4.662, 8.067, -5.302], [-3.101, 10.752, -5.29], [1.547, 8.076, -5.27], [-1.557, 8.077, -5.29], [3.114, 5.384, -5.253], [0.002, 5.387, -5.25], [0.003, -0.009, -5.27], [1.56, 2.688, -5.25], [-1.553, 11.648, -4.687], [1.558, 0.889, -4.682], [-0.006, 8.97, -4.687], [-3.112, 8.962, -4.692], [1.558, 6.282, -4.673], [-1.556, 6.284, -4.682], [3.114, 3.588, -4.673], [0.007, 3.59, -4.669], [-1.553, 11.656, -2.781], [1.553, 0.897, -2.781], [0.0, 8.966, -2.781], [-3.106, 8.966, -2.781], [1.553, 6.276, -2.781], [-1.553, 6.276, -2.781], [3.106, 3.586, -2.781], [0.0, 3.586, -2.781], [-4.659, 8.069, -2.193], [-3.106, 10.759, -2.193], [1.553, 8.069, -2.193], [-1.553, 8.069, -2.193], [3.106, 5.38, -2.193], [0.0, 5.38, -2.193], [0.0, 0.0, -2.193], [1.553, 2.69, -2.193], [-4.659, 8.069, -0.294], [-3.106, 10.759, -0.294], [1.553, 8.069, -0.294], [-1.553, 8.069, -0.294], [3.106, 5.38, -0.294], [0.0, 5.38, -0.294], [0.0, 0.0, -0.294], [1.553, 2.69, -0.294], [-1.553, 11.656, 0.294], [1.553, 0.897, 0.294], [0.0, 8.966, 0.294], [-3.106, 8.966, 0.294], [1.553, 6.276, 0.294], [-1.553, 6.276, 0.294], [3.106, 3.586, 0.294], [0.0, 3.586, 0.294], [-1.553, 11.656, 2.193], [1.553, 0.897, 2.193], [0.0, 8.966, 2.193], [-3.106, 8.966, 2.193], [1.553, 6.276, 2.193], [-1.553, 6.276, 2.193], [3.106, 3.586, 2.193], [0.0, 3.586, 2.193], [-4.659, 8.069, 2.781], [-3.106, 10.759, 2.781], [1.553, 8.069, 2.781], [-1.553, 8.069, 2.781], [3.106, 5.38, 2.781], [0.0, 5.38, 2.781], [0.0, 0.0, 2.781], [1.553, 2.69, 2.781], [-4.664, 8.07, 4.68], [-3.108, 10.76, 4.681], [1.551, 8.065, 4.68], [-1.561, 8.064, 4.678], [3.112, 5.379, 4.683], [0.0, 5.378, 4.681], [0.002, 0.005, 4.683], [1.561, 2.694, 4.682], [-1.558, 11.662, 5.266], [1.555, 0.905, 5.277], [-0.008, 8.961, 5.251], [-3.112, 8.967, 5.268], [1.557, 6.269, 5.266], [-1.554, 6.27, 5.269], [3.112, 3.59, 5.287], [0.009, 3.584, 5.275], [-0.03, 8.948, 7.142], [-1.56, 11.667, 7.163], [1.562, 6.266, 7.163], [-3.122, 8.959, 7.173], [-1.566, 6.266, 7.173], [0.023, 3.591, 7.175], [1.566, 0.912, 7.177], [3.129, 3.599, 7.196], [-0.029, 10.74, 7.723], [1.523, 8.056, 7.724], [-1.576, 8.057, 7.742], [-3.105, 10.763, 7.756], [0.007, 5.379, 7.755], [-1.526, 2.708, 7.776], [-6.185, 10.77, 7.78], [1.576, 2.702, 7.802], [-0.067, 10.692, 9.604], [1.466, 8.051, 9.607], [-3.088, 10.729, 9.652], [-0.008, 5.414, 9.65], [-1.633, 8.024, 9.658], [-1.497, 2.744, 9.678], [-6.144, 10.774, 9.684], [1.628, 2.729, 9.711], [-3.188, 8.936, 10.205], [-1.611, 6.222, 10.204], [-0.077, 8.922, 10.27], [-1.556, 11.673, 10.3], [1.577, 6.267, 10.294], [3.192, 3.641, 10.318], [-4.588, 11.685, 10.379], [0.067, 3.635, 10.382], [1.372, 4.737, 11.947], [-2.955, 12.201, 11.979], [-2.016, 5.147, 12.368], [-0.683, 8.523, 12.318], [-4.292, 9.044, 12.384], [-0.01, 1.756, 12.44], [-3.151, 7.082, 15.098], [2.265, 3.071, 15.002], [-1.89, 10.289, 15.074], [0.245, 6.583, 15.03], [-5.257, 10.741, 15.318], [-1.063, 3.472, 15.302], [-0.799, 8.395, 17.761], [-2.909, 12.05, 17.82], [1.231, 4.881, 17.796], [-4.154, 8.827, 17.927], [-0.078, 1.765, 18.009], [-2.13, 5.317, 17.942]]}}, {"contact_face": "(111)", "contact_strains_percent": [-4.4, -4.4], "area_angstrom2": 25.1, "formula": "Al27La5Mg8N27", "electron_barrier_eV": 1.44, "hole_barrier_eV": 4.17, "interface_energy_J_per_m2": 1.28, "rough_electron_barrier_at_the_opposite_face_eV": 2.64, "k_mesh": [6, 6, 1], "largest_force_eV_per_angstrom": 0.098, "relaxation_settled": true, "thickest_mixed_layer_angstrom": 0.0, "contact_atoms": 13, "contact_atoms_over_3.6_angstrom_from_the_semiconductors": 8, "structure_from_the_learned_potential": {"lattice_angstrom": [[4.659, 2.69, 0.0], [-4.659, 2.69, 0.0], [1.536, 0.917, 36.529]], "species": ["Mg", "La", "Mg", "Mg", "Al", "Al", "Al", "N", "N", "N", "Al", "Al", "Al", "N", "N", "N", "Al", "Al", "Al", "N", "N", "N", "Al", "Al", "Al", "N", "N", "N", "Al", "Al", "Al", "N", "N", "N", "Al", "Al", "Al", "N", "N", "N", "Al", "Al", "Al", "N", "N", "N", "Al", "Al", "Al", "N", "N", "N", "Al", "Al", "Al", "N", "N", "N", "Mg", "Mg", "La", "Mg", "La", "Mg", "La", "Mg", "La"], "cartesian_positions_angstrom": [[0.014, 3.581, -15.35], [3.116, 3.578, -13.59], [-3.097, 3.579, -12.61], [0.006, 3.58, -12.432], [-0.006, 0.023, -10.26], [-1.567, 2.671, -10.26], [1.578, 2.684, -10.256], [0.001, 3.587, -9.683], [-3.104, 3.586, -9.654], [3.107, 3.586, -9.652], [-0.0, 3.587, -7.748], [-3.106, 3.586, -7.734], [3.106, 3.587, -7.73], [1.551, 2.691, -7.179], [-1.55, 2.691, -7.179], [-0.0, 5.377, -7.179], [-1.551, 2.69, -5.261], [0.001, -0.002, -5.261], [1.552, 2.69, -5.261], [1.553, 0.896, -4.691], [-1.552, 0.896, -4.691], [-0.0, 3.586, -4.689], [1.553, 0.897, -2.781], [-1.553, 0.897, -2.781], [0.0, 3.586, -2.781], [-1.553, 2.69, -2.193], [0.0, 0.0, -2.193], [1.553, 2.69, -2.193], [-1.553, 2.69, -0.294], [0.0, 0.0, -0.294], [1.553, 2.69, -0.294], [1.553, 0.897, 0.294], [-1.553, 0.897, 0.294], [0.0, 3.586, 0.294], [1.553, 0.897, 2.193], [-1.553, 0.897, 2.193], [0.0, 3.586, 2.193], [-1.553, 2.69, 2.781], [0.0, 0.0, 2.781], [1.553, 2.69, 2.781], [-1.552, 2.691, 4.664], [0.0, -0.0, 4.664], [1.555, 2.69, 4.664], [1.552, 0.895, 5.289], [-1.553, 0.898, 5.289], [0.002, 3.585, 5.289], [-1.555, 0.9, 7.16], [0.004, 3.587, 7.16], [-3.108, 3.583, 7.16], [4.651, 2.689, 7.799], [1.558, 2.683, 7.799], [-1.55, 2.697, 7.799], [4.613, 2.686, 9.657], [-1.533, 2.734, 9.658], [1.582, 2.652, 9.658], [-3.131, 3.565, 10.372], [0.032, 3.577, 10.372], [-1.56, 0.93, 10.373], [-3.107, 1.794, 11.693], [-0.001, 1.793, 11.941], [3.105, 1.792, 13.058], [-3.104, 1.796, 14.544], [0.0, 1.796, 15.564], [3.108, 1.799, 16.536], [-3.106, 1.803, 17.871], [-0.0, 1.804, 19.244], [3.103, 1.808, 20.164]]}, "structure_relaxed_in_r2scan": {"lattice_angstrom": [[4.659, 2.69, 0.0], [-4.659, 2.69, 0.0], [1.555, 0.905, 36.619]], "species": ["Mg", "La", "Mg", "Mg", "Al", "Al", "Al", "N", "N", "N", "Al", "Al", "Al", "N", "N", "N", "Al", "Al", "Al", "N", "N", "N", "Al", "Al", "Al", "N", "N", "N", "Al", "Al", "Al", "N", "N", "N", "Al", "Al", "Al", "N", "N", "N", "Al", "Al", "Al", "N", "N", "N", "Al", "Al", "Al", "N", "N", "N", "Al", "Al", "Al", "N", "N", "N", "Mg", "Mg", "La", "Mg", "La", "Mg", "La", "Mg", "La"], "cartesian_positions_angstrom": [[-0.021, 3.584, -15.428], [3.108, 3.584, -13.745], [-3.103, 3.584, -12.706], [0.006, 3.585, -12.502], [-0.017, 0.028, -10.295], [-1.57, 2.659, -10.296], [1.59, 2.69, -10.296], [0.001, 3.584, -9.7], [-3.106, 3.586, -9.666], [3.108, 3.586, -9.634], [0.001, 3.586, -7.785], [-3.105, 3.586, -7.767], [3.108, 3.586, -7.748], [1.549, 2.689, -7.169], [-1.549, 2.694, -7.169], [0.004, 5.374, -7.169], [-1.551, 2.692, -5.273], [0.002, -0.002, -5.273], [1.551, 2.69, -5.273], [1.554, 0.896, -4.677], [-1.552, 0.896, -4.679], [0.001, 3.586, -4.674], [1.553, 0.897, -2.781], [-1.553, 0.897, -2.781], [0.0, 3.586, -2.781], [-1.553, 2.69, -2.193], [0.0, 0.0, -2.193], [1.553, 2.69, -2.193], [-1.553, 2.69, -0.294], [0.0, 0.0, -0.294], [1.553, 2.69, -0.294], [1.553, 0.897, 0.294], [-1.553, 0.897, 0.294], [0.0, 3.586, 0.294], [1.553, 0.897, 2.193], [-1.553, 0.897, 2.193], [0.0, 3.586, 2.193], [-1.553, 2.69, 2.781], [0.0, 0.0, 2.781], [1.553, 2.69, 2.781], [-1.553, 2.69, 4.678], [-0.0, 0.0, 4.678], [1.553, 2.69, 4.678], [1.552, 0.896, 5.277], [-1.554, 0.898, 5.276], [0.001, 3.587, 5.277], [-1.554, 0.9, 7.174], [0.003, 3.587, 7.174], [-3.108, 3.584, 7.174], [4.653, 2.69, 7.767], [1.556, 2.685, 7.767], [-1.551, 2.696, 7.767], [4.616, 2.689, 9.663], [-1.533, 2.729, 9.663], [1.576, 2.654, 9.663], [-3.127, 3.561, 10.304], [0.033, 3.582, 10.304], [-1.565, 0.929, 10.305], [-3.107, 1.795, 11.732], [0.001, 1.794, 12.025], [3.108, 1.795, 13.088], [-3.106, 1.797, 14.529], [0.002, 1.797, 15.58], [3.109, 1.797, 16.551], [-3.113, 1.799, 17.83], [0.0, 1.799, 19.202], [3.091, 1.799, 20.135]]}}], "notes_on_the_results": {"notes": ["the search could add or remove atoms at the chemical potentials given, as if from a reservoir, and the interface energy includes what that gained; had the two crystals been their only source, with pure elements left over, the same cells would give 1.35 J/m², or less if those elements reacted in turn"]}, "run_times": ["structure search with the learned potential PET-MAD, 3 runs (67 to 201 atoms): 353 to 758 s each on 16 vCPUs (AMD EPYC, Intel Xeon).", "r²SCAN relaxation in our DFT code, 3 runs (67 to 201 atoms): 79 to 1,411 s each on 16 vCPUs (AMD EPYC, Intel Xeon).", "r²SCAN single point in our DFT code (201 atoms): 374 s on 16 vCPUs (AMD EPYC).", "r²SCAN single point in our DFT code, 2 runs (67 to 174 atoms): 34 to 135 s each on 16 vCPUs (AMD EPYC)."]}